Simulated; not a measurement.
{"formula": "NiZr2S4", "space_group": "Cm", "property": "band gap under pressure", "method": {"name": "r²SCAN, from cells of slightly less and more volume with the shape and atoms relaxed, at 0 K", "program": "dft", "known_error": "In our tests of r²SCAN on nine mostly stiff crystals without moments, the gap's dE/d ln V was on average 1.0 eV from the measured one and its dE/dP 7 meV per GPa, though a soft crystal's error per GPa can be many times that."}, "caution": "The crystal's structure or ground state is in some doubt; see the notes after the results.", "values": {"gap_slope_with_pressure_meV_per_GPa": -16.3, "gap_slope_with_log_volume_eV": 1.24, "least_direct_gap_slope_with_log_volume_eV": 1.24, "hydrostatic_bulk_modulus_GPa": 76.5}, "structure": {"cell": {"a": 13.239, "b": 3.687, "c": 6.316, "beta": 118.49}, "sites": [["Ni", "2a", 0, 0, 0], ["Zr", "2a", 0.1767, 0, 0.8499], ["Zr", "2a", 0.6725, 0, 0.3342], ["S", "2a", 0.0494, 0, 0.3883], ["S", "2a", 0.3019, 0, 0.3035], ["S", "2a", 0.5443, 0, 0.8753], ["S", "2a", 0.8029, 0, 0.807]], "relaxed_in": "r²SCAN", "starting_structure": "a calculated one from the Materials Project"}, "ground_state": {"method": "r²SCAN", "program": "dft", "energy_above_hull_meV_per_atom": 0, "band_gap_eV": 0.18, "magnetic_order": "none"}, "notes_on_the_results": {"notes": ["With 1% less and more volume (steps of 0.01 in ln V), and the shape and atoms relaxed, the pressure changes by +0.79 and −0.74 GPa, which is a bulk modulus of 76.5 GPa. Each 1% of volume changes a by 0.39%, b by 0.26% and c by 0.29%, and the angles too.", "The r²SCAN gap changes by −13 meV when squeezed and by +12 meV when stretched, so dE/d ln V is 1.24 eV and dE/dP is −16.3 meV per GPa.", "The gap stays direct, so the least direct gap has nearly the same slope.", "The remaining notes are on the crystal's structure and ground state.", "In r²SCAN, a gap as narrow as this crystal's is often half the real one, or less."]}, "run_times": {"this_property": ["r²SCAN relaxation in a fixed cell, 7 runs (7 atoms, 288 k-points): from 11 s (3 steps) to 21 s (6 steps) on 16 vCPUs (AMD EPYC), summing to 1.9 min.", "r²SCAN single point with band energies, 3 runs (7 atoms, 200 k-points, bands at 241 k-points): 10 to 14 s each on 16 vCPUs (AMD EPYC), summing to 35 s.", "Together these used 39 vCPU-minutes."]}}